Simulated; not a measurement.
{"formula": "KLi(NH2)2", "space_group": "Pnma", "property": "refractive index and optical absorption", "method": {"name": "r²SCAN+rVV10 by independent particles, moved to HSE06's gap, without excitons, local fields, phonons or spin–orbit coupling", "program": "dft", "known_error": "In our tests on 54 crystals with direct gaps over 1.2 eV, it missed the refractive index measured below the gap by 3% on average, while Abbe numbers were about a quarter too high, and absorption near the edge was often only half the measured."}, "notes": ["Local fields would lower the index and the absorption most for light polarised perpendicular to its chains.", "The remaining notes are on the crystal's structure and ground state.", "The gap in r²SCAN+rVV10 is typically 20 to 30% too narrow, by our tests."], "values": {"refractive_index_at_long_wavelengths": 1.64, "electronic_permittivity": 2.68, "refractive_index_at_589_nm": 1.66, "refractive_index_at_589_nm_by_polarisation": {"along a": 1.65, "along b": 1.65, "along c": 1.67}, "birefringence_at_long_wavelengths": 0.018, "birefringence_at_589_nm": 0.021, "abbe_number": 40, "onset_of_direct_absorption_at_1_per_μm_eV": 4.51, "onset_above_band_gap_eV": 0.37, "onset_of_direct_absorption_at_10_per_μm_eV": 6.36, "direct_absorption_at_589_nm_per_μm": 0, "efficiency_of_an_ideal_solar_cell_0.5_μm_thick_by_direct_absorption_percent": 0.0}, "structure": {"cell": {"a": 7.202, "b": 3.671, "c": 11.393}, "sites": [["K", "4c", 0.1287, 0.25, 0.2328], ["Li", "4c", 0.3776, 0.25, 0.5008], ["N", "4c", 0.123, 0.25, 0.9072], ["N", "4c", 0.1462, 0.25, 0.6168], ["H", "4c", 0.1254, 0.25, 0.8173], ["H", "4c", 0.261, 0.25, 0.9283], ["H", "8d", 0.0787, 0.0357, 0.5782]], "relaxed_in": "r²SCAN+rVV10", "starting_structure": "a guess, made by putting other elements into another crystal's structure, and relaxing or resizing it with learned potentials"}, "ground_state": {"method": "r²SCAN+rVV10", "program": "dft", "energy_above_hull_meV_per_atom": 0, "magnetic_order": "none"}, "notes_on_the_results": {"notes": ["Every transition is moved up by 0.95 eV, which makes the least direct gap 4.14 eV, as in HSE06. That is also its band gap.", "The transition across r²SCAN+rVV10's least direct gap, at Γ, is weak: its Kane energy 2|p|²/m is 0.47 eV, as a mean over polarisations (0.00 along a, 1.4 along b and 0.00 along c). The first transition at that point whose mean Kane energy is 1 eV or more lies 2.06 eV higher.", "Direct absorption that is under 1 per μm, but can still matter in a thick piece, begins at the least direct gap of 4.14 eV.", "Some polarisation reaches 1 per μm at 4.18 eV, and at 4.83 eV all of them do, a spread of 0.65 eV. By axis, it is first reached at 4.83 eV along a, 4.18 eV along b and 4.65 eV along c.", "Up to 11 eV, the mean ε₂, smoothed by 0.1 eV, has peaks of 2.6 at 8.3 eV, 2.6 at 9.8 eV and 2.6 at 10.3 eV.", "The onsets share the error of HSE06's gap. In our tests on crystals other than halides to which it gave 4 to 6 eV, HSE06 missed 14 measured band gaps by 0.4 eV on average, nearly always too narrow, and 28 edges of absorption by as much, either way."]}, "run_times": {"this_property": ["HSE06 single point with band energies (32 atoms, 20 k-points, bands at 6 k-points): 15 s on 16 vCPUs (AMD EPYC).", "r²SCAN+rVV10 single point with independent-particle optics (32 atoms, 60 k-points, 30-point k-mesh for the optics, 128 bands, k·p interpolation between the k-points): 47 s on 4 vCPUs (AMD EPYC).", "r²SCAN+rVV10 single point with independent-particle optics (32 atoms, 60 k-points, 1 k-point for the optics, 45 empty bands): 10 s on 16 vCPUs (AMD EPYC).", "Together these used 9.8 vCPU-minutes."]}}